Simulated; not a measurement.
{"formula": "MgCr2V2S8", "space_group": "Imm2", "property": "relaxed structure and formation energy", "method": {"name": "r²SCAN", "program": "dft", "known_error": "On compounds other than oxides and halides in our tests, it missed measured formation enthalpies by 0.06 eV per atom and volumes by 1.6% on average. Its competing phases and elements may have used any of our builds. Put on one zero, their energies agreed within 0.13 meV per atom in nine of ten, but about one magnetic run in fifty ended in another state."}, "notes": ["A learned potential took the relaxation's first steps, and DFT finished it. No distortion of lower symmetry was looked for, except any that an order of spins or orbitals brings, so the crystal may be unstable against one.", "The hull is built from a list of measured and predicted phases of these elements, in the same method. Most of those were relaxed by a learned potential and then loosely by DFT, which in a few left the potential's cell as it was.", "In our tests the cohesive energies of 22 transition metals missed by 0.4 eV per atom on average, and a compound carries its elements' errors in proportion.", "A label such as S1 counts that element's sites, in the structure's order.", "Our list of phases has no other structure of this formula, so none was compared.", "The relaxed crystal is itself among the listed phases, one from the Materials Project.", "r²SCAN can choose the wrong magnetic order, or give one to a crystal that really has none."], "caution": "Some of these results are doubtful; see the notes after them.", "structure": {"cell": {"a": 6.93, "b": 7.131, "c": 9.887}, "sites": [["Mg", "2a", 0, 0, 0], ["Cr", "4d", 0, 0.2447, 0.3695], ["V", "4c", 0.217, 0, 0.6018], ["S", "4c", 0.2405, 0, 0.3719], ["S", "4c", 0.2734, 0, 0.853], ["S", "4d", 0, 0.2437, 0.6154], ["S", "4d", 0, 0.2818, 0.1286]], "relaxed_in": "r²SCAN", "before_relaxation": {"source": "a calculated one from the Materials Project", "space_group": "Imm2", "cell": {"a": 6.96, "b": 7.114, "c": 9.925}, "sites": [["Mg", "2a", 0, 0, 0], ["Cr", "4d", 0, 0.2413, 0.3747], ["V", "4c", 0.2166, 0, 0.6051], ["S", "4c", 0.2411, 0, 0.3754], ["S", "4c", 0.2766, 0, 0.854], ["S", "4d", 0, 0.2453, 0.6179], ["S", "4d", 0, 0.2806, 0.1338]]}}, "values": {"formation_energy_eV_per_atom": -1.111, "energy_above_hull_meV_per_atom": 45, "cohesive_energy_eV_per_atom": 4.32, "band_gap_eV": 0.24, "gap_is_direct": false, "least_direct_gap_eV": 0.32, "density_g_per_cm3": 3.31, "volume_Å3_per_atom": 18.79, "magnetic_order": "ferromagnetic", "kind_of_order_is_decided_in_this_method": true, "net_moment_μB_per_formula_unit": 8.0, "dimensions_of_bonding": 3, "is_polar": true, "nearest_neighbours_Å": {"V–S": 2.28, "Mg–S": 2.38, "Cr–S": 2.4}, "neighbours": {"Mg": "4 S (2 at 2.38 and 2 at 2.39 Å) [MgS₄ tetrahedron, angles 105 to 115°]", "Cr": "6 S (1 at 2.40, 4 at 2.41 and 1 at 2.43 Å) [CrS₆ octahedron, angles 81 to 96°]", "V": "6 S at 2.28 to 2.52 Å and 1 V at 3.01 Å [VS₆ octahedron, uneven bonds, angles 76 to 98°]", "S1": "1 V at 2.28 Å and 2 Cr at 2.41 Å", "S2": "1 Mg at 2.39 Å, 2 Cr at 2.41 Å and 1 V at 2.51 Å", "S3": "2 V at 2.30 Å and 1 Cr at 2.43 Å", "S4": "1 Mg at 2.38 Å, 1 Cr at 2.40 Å and 2 V at 2.52 Å"}, "shortest_distances_of_other_pairs_Å": {"Cr–V": 3.25, "Cr–Cr": 3.49}, "lowest_mixture_of_other_formulas": [{"formula": "MgCr2S4", "space_group": "Fd-3m", "share_of_atoms": 0.538, "formation_energy_eV_per_atom": -1.248, "structure_is_from": "the Materials Project"}, {"formula": "V5S8", "space_group": "C2/m", "share_of_atoms": 0.333, "formation_energy_eV_per_atom": -1.2, "structure_is_from": "the Materials Project"}, {"formula": "VS4", "space_group": "C2/c", "share_of_atoms": 0.128, "formation_energy_eV_per_atom": -0.657, "structure_is_from": "the Materials Project"}], "energy_above_that_mixture_meV_per_atom": 45}, "notes_on_the_results": {"notes": ["Through its 4 S, Mg shares corners with 6 Cr and 6 V. Through its 6 S, Cr shares edges with 2 Cr and 4 V, and corners with 3 Mg. Through its 6 S, V shares edges with 4 Cr and 2 V, and corners with 3 Mg.", "The formation energy is relative to hcp Mg, antiferromagnetic bcc Cr, bcc V and orthorhombic S₈.", "The band gap is indirect, from the zone-boundary point k = (0.5, 0.5, 0.5) to the zone-boundary point k = (0.5, 0.5, 0). Both edges of the gap belong to the majority spin. The least direct gap within one spin lies at the zone-boundary point k = (0.5, 0.5, 0). Here k is in the reciprocal axes of the conventional cell.", "Calculated moments can open a gap as narrow as this crystal's in one that is really a metal, as r²SCAN's do in TaSe₂, though a real gap may also be wider."]}, "run_times": {"relaxation_and_ground_state": ["The learned potential PET-OMat, first guess at the structure, which DFT may not use (13 atoms): 7 s on 4 vCPUs (AMD EPYC).", "r²SCAN single point, 6 runs (13 atoms): from 14 s (72 k-points, light settings) to 28 s (108 k-points, spin-polarised, light settings) on 4 vCPUs (AMD EPYC), summing to 2.1 min.", "r²SCAN single point, 13 runs (spin-polarised): from 11 s (26 atoms, 36 k-points, light settings) to 26 s (26 atoms, 54 k-points, light settings) on 16 vCPUs (AMD EPYC), summing to 3.6 min.", "r²SCAN relaxation, 2 runs (spin-polarised): 19 s (13 atoms, 72 k-points, 7 steps) and 36 s (26 atoms, 36 k-points, 6 steps) on 16 vCPUs (AMD EPYC).", "r²SCAN single point with band energies, 2 runs (13 atoms, 180 k-points, spin-polarised): 15 s (bands at 16 k-points) and 34 s (bands at 96 k-points) on 16 vCPUs (AMD EPYC).", "Together these used 95 vCPU-minutes."]}}